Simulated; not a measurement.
{"formula": "Ru2HfSi", "space_group": "Fm-3m", "property": "pair of antisites", "of": {"defect": "Hf and Si on each other's sites", "charge": 0}, "method": {"name": "r²SCAN supercell, relaxed in a fixed cell", "program": "dft", "known_error": "It wasn't checked against measurement; in our tests larger cells changed it by up to 0.52 eV, and may change it by more where the two atoms aren't neighbours or leave their sites."}, "notes": ["Two nearby atoms of unlike elements, from among Hf, Ru and Si, were exchanged in a supercell of 64 atoms that repeats every 10.6 Å, and all atoms were relaxed in the fixed cell.", "Only the neutral defect was calculated, though in a crystal with a gap a charged one may cost less.", "The values leave out spin–orbit coupling.", "The remaining notes are on the crystal's structure and ground state.", "In an intermetallic compound, boride, carbide or silicide of a transition metal, the gap in r²SCAN can be too wide as well as too narrow."], "values": {"energy_to_exchange_two_nearby_atoms_eV": 1.21}, "structure": {"cell": {"a": 6.146}, "sites": [["Ru", "8c", 0.25, 0.25, 0.25], ["Hf", "4a", 0, 0, 0], ["Si", "4b", 0.5, 0.5, 0.5]], "relaxed_in": "r²SCAN", "starting_structure": "a calculated one from the Open Quantum Materials Database"}, "ground_state": {"method": "r²SCAN", "program": "dft", "energy_above_hull_meV_per_atom": 0, "magnetic_order": "none"}, "notes_on_the_results": {"notes": ["The cheapest pair is Hf–Si (3.07 Å), whose exchange takes 1.21 eV.", "The mean distance to the atoms that were nearest to each site goes from 2.66 to 2.56 Å with Si on Hf's site (8 Ru) and from 2.66 to 2.68 Å with Hf on Si's site (8 Ru).", "The crystal's gap in r²SCAN is 0.33 eV, and the swap leaves no level deep in it, and no free electrons or holes.", "A learned potential (PET-OMat) gave DFT its first guess, and found no other low minimum by pushing the atoms around this pair, leaving aside any in which it goes back. Further pairs were relaxed only with that potential, which puts Ru–Si (2.66 Å) and Hf–Ru (2.66 Å) higher, though it can misrank them."]}, "run_times": {"this_property": ["The learned potential PET-OMat, relaxations of a supercell with an antisite pair (64 atoms, 3 defect positions): 18 s on 16 vCPUs (Intel Xeon).", "r²SCAN relaxation in a fixed cell, 2 runs (64 atoms, 3×3×3 k-mesh, 4 steps): 27 to 37 s each on 16 vCPUs.", "r²SCAN single point, 3 runs (64 atoms): from 39 s to 71 s (both of those: 3×3×3 k-mesh, spin-polarised) on 16 vCPUs, summing to 2.9 min.", "r²SCAN single point, 2 runs (4 atoms): 3 s (432 k-points) and 4 s (1,024 k-points) on 4 vCPUs (Intel Xeon).", "Together these used 69 vCPU-minutes.", "Its runs, timed or not, include those on the perfect crystal."]}}